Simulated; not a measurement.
{"formula": "Cd2Sn2SbP3", "space_group": "C2", "property": "point defect", "of": {"defect": "In on Cd's site"}, "method": {"name": "r²SCAN+rVV10 supercell at one k-point, searched from several starting structures in PBEsol, corrected for its size, and set against HSE06's band edges", "program": "VASP 6.6.1, with our DFT code for the band edges and the permittivity, and pydefect 0.10.1 for the correction"}, "notes": ["Charges from +1 to −1 were calculated, in a supercell of 48 atoms whose images lie 11.3 Å apart. There, at one mean-value k-point, away from Γ, VASP relaxed twelve defect structures with PBEsol, and then, with r²SCAN+rVV10, the best at each charge that the defect held. A relaxation stops, often at its first step in the second functional, once it is predicted to gain under 4 meV more in the first or 8 meV in the second, and that gain is counted. One that runs out of steps may have up to 50 meV left. The size correction (after Kumagai and Oba) uses a static permittivity of 13.3 to 14.7 by axis, from our DFT code's perturbation theory with r²SCAN. That functional gives this crystal a direct gap of only 0.48 eV, so the permittivity is a rough one, from a coarse k-mesh that avoids the points of high symmetry.", "Only the nearest neighbours are listed, so longer bonds may be left out."], "caution": "Some of these results are doubtful; see the notes after them.", "structure": {"cell": {"a": 13.273, "b": 6.029, "c": 6.097, "beta": 116.65}, "sites": [["Cd", "4c", 0.1358, 0, 0.8632], ["Sn", "4c", 0.1286, 0.5332, 0.3909], ["Sb", "2a", 0, 0.2603, 0], ["P", "2b", 0, 0.7672, 0.5], ["P", "4c", 0.2505, 0.2739, 0.7393]], "relaxed_in": "r²SCAN+rVV10", "starting_structure": "a calculated one from the Open Quantum Materials Database"}, "values": {"host_band_gap_eV": 0.8, "stable_charges": [1, 0], "transition_levels": [{"charges": "+1/0", "above_valence_band_eV": 0.8, "below_conduction_band_eV": 0.01, "kind": "shallow donor"}], "formation_energy_with_fermi_level_at_valence_band_top_eV": {"+1": -0.33, "0": 0.47}, "formation_energy_with_fermi_level_in_mid_gap_eV": 0.08, "growth_for_these_energies": {"favours_the_defect": "most", "chemical_potentials_from_elements_at_0_K_eV": {"In": -0.47, "Cd": -0.18}, "in_equilibrium_with": ["the phases into which the crystal would decompose, in its place", "solid CdSnP₂ from the Materials Project", "solid CdSnSb₂ from the Materials Project", "solid InP from the Materials Project", "solid SnSb from the Materials Project"]}}, "ground_state": {"method": "r²SCAN+rVV10", "program": "our DFT code", "energy_above_hull_meV_per_atom": 25, "magnetic_order": "none"}, "notes_on_the_results": {"notes": ["Aligned by the mean electrostatic potential, HSE06's valence-band top lies 0.21 eV below r²SCAN+rVV10's, and its conduction-band bottom 0.14 eV above r²SCAN+rVV10's, whose gap is 0.45 eV with the supercell's settings. These values leave out spin–orbit coupling, which narrows the ground state's gap by 0.05 eV. Unless it is said below, a deep level stays put while those edges move, so its depth changes by that edge's shift.", "The level (+1/0) is shallow: no deeper state of its electron was found by a search that began in PBEsol, and a hydrogen-like model with a calculated band mass of 0.081 free-electron masses binds it by under 0.01 eV.", "At a charge of +1, it has 3 P at 2.56 to 2.60 Å and 1 Sb at 2.78 Å, where Cd had 3 P at 2.56 to 2.59 Å and 1 Sb at 2.78 Å.", "These energies put the crystal 25 meV per atom above its competing phases of other formulas, which is within the functional's error, so it is taken as level with them, which narrows the chemical potentials' range or fixes them.", "With the Fermi level at the valence-band top, the formation energy is 2.42 eV at a charge of −1. By these runs that charge is never stable, and in a larger cell the defect may not keep it.", "With the Fermi level less than 0.33 eV above the valence-band top its energy is below zero, so it would form until it had pushed the Fermi level back.", "The remaining notes are on the crystal's structure and ground state.", "In r²SCAN+rVV10, a gap as narrow as this crystal's is often half the real one, or less."], "on_the_method": {"known_error": "Twenty donors' levels were 0.15 eV from measured ones on average, but the seven deeper than 0.1 eV were 0.4 off and the worst 1.4; formation energies were 0.5 eV off for Schottky and Frenkel pairs, nearly all in halides, and a like calculation of neutral oxygen vacancies was 0.8 eV off."}}, "run_times": {"this_property": ["Our DFT code, r²SCAN single point, 2 runs (8 atoms): 21 s (50 k-points) and 29 s (200 k-points) on 4 vCPUs.", "Our DFT code, r²SCAN single point with band energies, 2 runs (8 atoms, 120 k-points): 11 s (bands at 5 k-points) and 71 s (bands at 180 k-points) on 4 vCPUs.", "Our DFT code, HSE06 single point with band energies (8 atoms, 75 k-points, bands at 1 k-point): 83 s on 16 vCPUs (AMD EPYC).", "Our DFT code, r²SCAN single point with band energies (8 atoms, 5×5×5 k-mesh, bands at 4 k-points): 10 s on 4 vCPUs (AMD EPYC 9R45).", "Our DFT code, r²SCAN DFPT permittivity and Born charges with their ground state (8 atoms, 48 k-points): 8.2 min on 4 vCPUs (Intel Xeon Platinum 8488C).", "Our DFT code, r²SCAN DFPT Γ-point phonons with their ground state (8 atoms, 48 k-points): 40 min on 4 vCPUs (Intel Xeon 6975P-C).", "pydefect, finite-size charge corrections, 14 runs: 2 s each on 4 vCPUs, summing to 28 s.", "Its runs, timed or not, include those on the perfect crystal, and any on an element, but not those behind its hull of competing phases."]}}